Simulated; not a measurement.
{"material": "amorphous Hf₆₇Sr₃₃ oxide", "nominal_atomic_percent": {"Hf": 25.09, "O": 62.55, "Sr": 12.36}, "how_its_cells_were_made": "The learned potential PET-MAD-S 1.6 cooled 6 melts of about 100 atoms (starting temperature 4400 to 4500 K) at 96 to 99 K/ps, with its pressure corrected to DFT's, to 45% of their starting temperature, and then to 300 K in a few ps. VASP, in r²SCAN+rVV10 without spin, then relaxed each glass's atoms and volume at 0 K. Springs kept the hot anions from pairing. So fast a quench leaves more disorder than a real glass has, and the composition may really crystallise or unmix.", "cells": 6, "density": {"method": "The volume that VASP's r²SCAN+rVV10 gave after the learned potential's quench.", "known_error": "It was 4% from the measured density (root mean square) in 45 oxide glasses and dense films.", "g_per_cm3": 7.69}, "thermal_conductivity": {"method": "Calculated by the harmonic theory of Allen and Feldman, in r²SCAN+rVV10 without spin, by our plane-wave PAW DFT code. That relaxed each cell's atoms again at its volume, to 0.003 eV/Å, and found its force constants by perturbation theory, at 500 eV and Γ. They were interpolated to 4×4×4 wavevectors, with the long-ranged forces of the Born charges. A mode's diffusivity sums its couplings to the others by the heat flux, and we gave that sum's delta function a Gaussian's standard deviation of 0.96 to 1 meV, which is four spacings of the lower half of the modes. The modes have Bose–Einstein statistics, and the structure is frozen at every temperature. Anharmonicity, the long free paths of sound waves, any electrons' heat and a film's interfaces are left out.", "known_error": "It usually reads low, and it failed its check on films. For about 55 bulk oxide glasses at room temperature, it gave a median 0.8 of the measured value, and 0.65 to 1.1 for eight in ten. About a quarter of those were measured as diffusivities, which we multiplied by our own heat capacities. For 19 oxide and nitride films the median was 0.8 too, but that range was 0.5 to 1.6, and it predicted the changes between one laboratory's films no better than assuming none. In–Zn and In–Ga–Zn oxides read 0.45 to 0.75, and no oxide of Hf or Zr could be checked. Other temperatures are nearly unchecked, and the cold values can be much lower still, as Si₃N₄'s was at 100 K.", "numerical_tests": "In tests on three to fourteen oxide cells each, other k-points, a higher cutoff or HSE06 moved the value at 300 K by under 2%. Twice the atoms moved Al₂O₃'s by 2%, and SiO₂'s by −1 ± 8%. VASP's force constants, with our own sum, agreed within 3% in two cells.", "at_300_k_w_per_m_k": 0.709, "its_standard_error_over_the_cells": 0.01, "by_cell_at_300_k_w_per_m_k": {"1": 0.759, "2": 0.673, "3": 0.715, "4": 0.722, "5": 0.681, "6": 0.703}, "thermal_diffusivity_at_300_k_mm2_per_s": 0.308, "by_temperature_w_per_m_k": {"100 K": 0.389, "150 K": 0.512, "200 K": 0.601, "250 K": 0.664, "300 K": 0.709, "400 K": 0.763, "500 K": 0.793, "600 K": 0.811}}, "minimum_thermal_conductivity": {"method": "Cahill and Pohl's formula, for comparison, with the speeds of sound from Voigt's averages of VASP's r²SCAN+rVV10 elastic constants. For those a learned potential proposed how the ions follow a strain.", "known_error": "For about 75 oxides and nitrides, the value at 300 K was a median 1.0 times the measured one, and 0.7 to 1.6 for eight in ten. Such cells' Young's moduli average about a fifth under the measured ones, so the speeds are probably a tenth low.", "longitudinal_and_transverse_speeds_km_per_s": [4.35, 2.3], "at_300_k_w_per_m_k": 0.78, "at_high_temperature_w_per_m_k": 0.85}, "thermodynamics": {"method": "Our harmonic sums over the same r²SCAN+rVV10 modes of our DFT code, at constant volume.", "known_error": "They weren't checked against measurements. They leave out anharmonicity, expansion, the glass transition and the configurational entropy.", "heat_capacity_j_per_g_k": {"100 K": 0.139, "150 K": 0.199, "200 K": 0.244, "250 K": 0.276, "300 K": 0.3, "400 K": 0.329, "500 K": 0.345, "600 K": 0.355}, "vibrational_entropy_at_300_k_j_per_k_and_mole_of_atoms": 22.6, "zero_point_energy_mev_per_atom": 61.4}, "vibrations": {"method": "Our sums over the same harmonic r²SCAN+rVV10 modes and Allen–Feldman diffusivities of our DFT code, with the cells pooled. A participation ratio is 1 where all atoms share a mode's energy equally.", "known_error": "They weren't checked against measurements. In four cells of various glasses, VASP's wavenumbers agreed within about 5 cm⁻¹ (root mean square). So small a cell describes the lowest band poorly, and overstates a localised mode's participation ratio.", "columns": ["per cent of the modes", "their mean diffusivity in mm²/s", "per cent of the conductivity at 300 K", "their mean participation ratio at Γ", "per cent of the infrared intensity at Γ, by the Born charges of every cell"], "by_wavenumber_per_cm": {"0 to 50": [2.6, 0.695, 7.4, 0.21, 0.2], "50 to 100": [10.3, 0.44, 18.4, 0.26, 1.0], "100 to 150": [12.2, 0.37, 18.0, 0.29, 2.3], "150 to 200": [10.2, 0.294, 11.7, 0.33, 3.7], "200 to 250": [8.2, 0.2, 6.2, 0.33, 5.3], "250 to 300": [6.9, 0.225, 5.5, 0.3, 12.7], "300 to 350": [6.6, 0.27, 6.0, 0.29, 15.6], "350 to 400": [6.5, 0.276, 5.7, 0.3, 13.4], "400 to 450": [6.9, 0.275, 5.6, 0.28, 11.2], "450 to 500": [6.2, 0.256, 4.4, 0.27, 10.6], "500 to 550": [6.0, 0.254, 3.8, 0.25, 8.5], "550 to 600": [5.3, 0.245, 3.0, 0.24, 7.1], "600 to 650": [3.4, 0.242, 1.7, 0.21, 3.9], "650 to 700": [2.9, 0.257, 1.4, 0.22, 1.8], "700 to 750": [3.2, 0.181, 1.0, 0.18, 1.3], "750 to 800": [2.1, 0.092, 0.3, 0.1, 0.9], "800 to 850": [0.4, 0.028, 0.0, 0.04, 0.3], "850 to 900": [0.1, 0.017, 0.0, 0.04, 0.1]}}, "dielectric_response": {"method": "Perturbation theory in r²SCAN+rVV10 by our DFT code, on a shifted 2×2×2 mesh, with the ions' part from the harmonic modes at Γ. One soft mode can dominate that part in a cell, so these are medians over every cell.", "known_error": "These weren't themselves checked against measurements. In 356 oxide cells both constants were a median 2% above those of a method in VASP, whose static constant erred by about 25% against measured oxides. That one was 1.6 to 1.8 times too high for five of nine films with much La or Zr, and only 0.4 to 0.6 of the four highest measured constants, those of Nb₂O₅, SrTa₂O₆, LaLuO₃ and a bismuth borate.", "electronic_dielectric_constant": 3.84, "static_dielectric_constant": 17.1, "mean_born_charges_e": {"Hf": 4.66, "O": -2.38, "Sr": 2.58}}, "run_times": ["r²SCAN+rVV10 relaxation, perturbation theory with a field and Allen–Feldman sums in our DFT code, 6 runs (99 to 101 atoms): 832 to 899 s each on 16 vCPUs (AMD EPYC)."]}